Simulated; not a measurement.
{"formula": "YCu2GaAl", "space_group": "P4/nmm", "property": "Bader charges", "method": {"name": "r²SCAN, with Bader's analysis of the density", "program": "our DFT code", "known_error": "In our tests on over 100 crystals, our DFT code's and VASP's mean charges of an element differed by 0.01 e in the median, and by about 0.3 e at most, in perchlorates, where our DFT code's match a calculation with all the electrons."}, "notes": ["Sites are numbered by element in the order of the structure's list, and are given only where an element's atoms differ by 0.05 e or more.", "A Bader charge is not an oxidation state: in a salt it's usually smaller, and in an alloy it also counts how the atoms share the space.", "Our own script averages the atoms' charges, and gives any maximum of the density on a bond between two like atoms of a non-metal or metalloid to those atoms.", "Electrons between the atoms, as in an electride, count as an atom's unless the density has a maximum there."], "values": {"mean_charges_e": {"Y": 1.72, "Cu": -1.26, "Ga": -0.38, "Al": 1.18}, "charges_of_unlike_sites_e": {"Cu1": -0.45, "Cu2": -2.07}, "mean_basin_volumes_Å3": {"Y": 15.9, "Cu": 19.9, "Ga": 18.0, "Al": 10.9}}, "structure": {"origin_choice": 2, "cell": {"a": 4.084, "c": 10.141}, "sites": [["Y", "2c", 0.25, 0.25, 0.2439], ["Cu", "2a", 0.75, 0.25, 0], ["Cu", "2c", 0.25, 0.25, 0.6361], ["Ga", "2c", 0.25, 0.25, 0.8706], ["Al", "2b", 0.75, 0.25, 0.5]], "relaxed_in": "r²SCAN", "starting_structure": "a calculated one from the Open Quantum Materials Database"}, "ground_state": {"method": "r²SCAN", "program": "our DFT code", "energy_above_hull_meV_per_atom": 13, "magnetic_order": "none"}, "run_times": {"this_property": ["Our DFT code, r²SCAN single point with Bader charges (10 atoms, 576 k-points): 34 s on 4 vCPUs (AMD EPYC)."]}}